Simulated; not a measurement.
{"formula": "MnRh3Zn2", "space_group": "Cmmm", "property": "Bader charges", "method": {"name": "r²SCAN, with Bader's analysis of the density", "program": "our DFT code", "known_error": "In our tests on over 100 crystals, our DFT code's and VASP's mean charges of an element differed by 0.01 e in the median, and by about 0.3 e at most, in perchlorates, where our DFT code's match a calculation with all the electrons."}, "notes": ["A Bader charge is not an oxidation state: in a salt it's usually smaller, and in an alloy it also counts how the atoms share the space.", "Our own script averages the atoms' charges, and gives any maximum of the density on a bond between two like atoms of a non-metal or metalloid to those atoms.", "Electrons between the atoms, as in an electride, count as an atom's unless the density has a maximum there.", "The remaining notes are on the crystal's structure and ground state.", "r²SCAN can give a metal moments that are too large, or that the real one lacks, and can choose the wrong order."], "values": {"mean_charges_e": {"Mn": 0.86, "Rh": -0.58, "Zn": 0.43}, "mean_basin_volumes_Å3": {"Mn": 10.0, "Rh": 16.5, "Zn": 10.6}}, "structure": {"cell": {"a": 4.253, "b": 12.746, "c": 5.949}, "sites": [["Mn", "4i", 0, 0.1659, 0], ["Rh", "4k", 0, 0, 0.2505], ["Rh", "8n", 0, 0.3329, 0.2511], ["Zn", "2b", 0.5, 0, 0], ["Zn", "2c", 0.5, 0, 0.5], ["Zn", "4j", 0, 0.1667, 0.5]], "relaxed_in": "r²SCAN", "starting_structure": "a calculated one from the Alexandria database"}, "ground_state": {"method": "r²SCAN", "program": "our DFT code", "energy_above_hull_meV_per_atom": 0, "magnetic_order": "antiferromagnetic"}, "run_times": {"this_property": ["Our DFT code, r²SCAN single point with Bader charges (24 atoms, 288 k-points, spin-polarised): 69 s on 16 vCPUs (AMD EPYC)."]}}